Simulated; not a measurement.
{"formula": "In2ZrBr4Cl2", "space_group": "C2/m", "property": "Bader charges", "method": {"name": "r²SCAN+rVV10, with Bader's analysis of the density", "program": "our DFT code", "known_error": "In our tests on over 100 crystals, our DFT code's and VASP's mean charges of an element differed by 0.01 e in the median, and by about 0.3 e at most, in perchlorates, where our DFT code's match a calculation with all the electrons."}, "notes": ["A Bader charge is not an oxidation state: in a salt it's usually smaller, and in an alloy it also counts how the atoms share the space.", "Our own script averages the atoms' charges, and gives any maximum of the density on a bond between two like atoms of a non-metal or metalloid to those atoms.", "The remaining notes are on the crystal's structure and ground state.", "The gap of a halide in r²SCAN+rVV10 is typically 25 to 35% too narrow, by our tests."], "values": {"mean_charges_e": {"In": 0.8, "Zr": 2.32, "Br": -0.64, "Cl": -0.69}, "mean_basin_volumes_Å3": {"In": 30.3, "Zr": 12.2, "Br": 34.4, "Cl": 29.9}}, "structure": {"cell": {"a": 12.217, "b": 7.386, "c": 7.547, "beta": 127.55}, "sites": [["In", "4i", 0.2441, 0, 0.7392], ["Zr", "2a", 0, 0, 0], ["Br", "8j", 0.0397, 0.2502, 0.7951], ["Cl", "4i", 0.2467, 0, 0.3119]], "relaxed_in": "r²SCAN+rVV10", "starting_structure": "a calculated one from the Alexandria database"}, "ground_state": {"method": "r²SCAN+rVV10", "program": "our DFT code", "energy_above_hull_meV_per_atom": 1, "magnetic_order": "none"}, "run_times": {"this_property": ["Our DFT code, r²SCAN+rVV10 single point with Bader charges (9 atoms, 144 k-points): 33 s on 4 vCPUs (Intel Xeon)."]}}